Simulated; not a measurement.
{"formula": "BeSiAs2", "space_group": "I-42d", "property": "point defect", "of": {"defect": "As vacancy"}, "method": {"name": "DD-RSH-CAM supercell at one k-point, with the atoms held where r²SCAN left them after a search in PBEsol, and corrected for its size", "program": "VASP 6.6.1, with our DFT code for the band gap and the permittivities, and pydefect 0.10.1 for the correction", "known_error": "Seven anion vacancies' levels were 0.2 eV from measured ones on average."}, "notes": ["Charges from +3 to −1 were calculated, in a supercell of 48 atoms whose images lie 10.0 Å apart. There, at one mean-value k-point, away from Γ, VASP relaxed twelve defect structures with PBEsol, and then, with r²SCAN, the best at each charge that the defect held. A relaxation stops, often at its first step in the second functional, once it is predicted to gain under 4 meV more in the first or 8 meV in the second, and that gain is counted. One that runs out of steps may have up to 50 meV left. The size correction (after Kumagai and Oba) uses a static permittivity of 10.5 to 10.8 by axis.", "The remaining notes are on the crystal's structure and ground state.", "The gap in r²SCAN is typically 20 to 30% too narrow, by our tests."], "structure": {"cell": {"a": 5.334, "c": 10.646}, "sites": [["Be", "4a", 0, 0, 0], ["Si", "4b", 0, 0, 0.5], ["As", "8d", 0.2331, 0.25, 0.125]], "relaxed_in": "r²SCAN", "starting_structure": "a calculated one from the Materials Project"}, "values": {"host_band_gap_eV": 1.68, "stable_charges": [1, 0, -1], "transition_levels": [{"charges": "+1/0", "above_valence_band_eV": 0.71, "below_conduction_band_eV": 0.97}, {"charges": "0/-1", "above_valence_band_eV": 1.38, "below_conduction_band_eV": 0.3}]}, "ground_state": {"method": "r²SCAN", "program": "our DFT code", "energy_above_hull_meV_per_atom": 0, "magnetic_order": "none"}, "notes_on_the_results": {"notes": ["VASP then ran DD-RSH-CAM on three of the defect's structures and on the perfect cell, with the atoms held. Those are the states that were stable in r²SCAN or might become so, and the hybrid hasn't tested any other charge. The valence-band top is the perfect cell's highest level, moved by r²SCAN's step from its k-point to the true top, and the gap of 1.7 eV is DD-RSH-CAM's by our DFT code. DD-RSH-CAM's share of exact exchange falls from 100% at short range to 10% at long range, which is the inverse of the crystal's electronic permittivity, and is half way between at 0.4 Å.", "As the Fermi level rises through the gap, the defect's charge goes from +1 to 0, then −1. (+1/0) lies 0.71 eV above the valence-band top and 0.97 eV below the conduction-band bottom. (0/−1) lies 1.38 eV above the valence-band top and 0.30 eV below the conduction-band bottom.", "Counting from the valence-band top, the study from r²SCAN's energies, in HSE06's gap of 1.7 eV, has (+1/0) at 0.64 eV; (0/−1) at 1.30 eV. That puts (+1/0) 1.02 eV and (0/−1) 0.36 eV below HSE06's conduction-band bottom.", "At a charge of +1, its 2 nearest Be (at first 2.26 Å away) move about 0.4 Å outwards, and its 2 nearest Si (at first 2.36 Å away) move about 0.2 Å inwards. At a charge of 0, with one unpaired electron and 50% of the atoms' spin on two Si, its 2 nearest Be (at first 2.26 Å away) move about 0.3 Å outwards, and its 2 nearest Si (at first 2.36 Å away) move about 0.25 Å inwards. At a charge of −1, its 2 nearest Be (at first 2.26 Å away) move by up to 0.3 Å outwards and 0.4 Å inwards, and its 2 nearest Si (at first 2.36 Å away) move about 0.3 Å inwards."]}, "run_times": {"this_property": ["Our DFT code, r²SCAN DFPT permittivity and Born charges with their ground state (8 atoms, 147 k-points, further k-points of its own for the field's response): 14 s on 16 vCPUs (AMD EPYC).", "Our DFT code, RPA@r²SCAN dielectric matrix at one q-point with its ground state (8 atoms, 4 k-points, 632 empty bands, 150 eV screening cutoff): 14 s on 16 vCPUs (AMD EPYC).", "Our DFT code, DD-RSH-CAM single point (8 atoms, 5×5×5 k-mesh): 37 s on 16 vCPUs (AMD EPYC).", "Our DFT code, DD-RSH-CAM's screened stand-in single point with band energies (8 atoms, 5×5×5 k-mesh, bands at 2 k-points): 68 s on 16 vCPUs (AMD EPYC).", "Our DFT code, r²SCAN single point (8 atoms, 75 k-points): 7 s on 4 vCPUs (AMD EPYC).", "Our DFT code, HSE06 single point with band energies (8 atoms, 5×5×5 k-mesh, bands at 2 k-points): 38 s on 16 vCPUs (AMD EPYC).", "Our DFT code, r²SCAN single point with band energies (8 atoms, 147 k-points, bands at 4 k-points): 8 s on 4 vCPUs (AMD EPYC).", "Our DFT code, r²SCAN DFPT Γ-point phonons, permittivity and Born charges with their ground state (8 atoms, 147 k-points, further k-points of its own for the field's response): 25 s on 16 vCPUs (AMD EPYC).", "pydefect, finite-size charge corrections, 13 runs: 2 to 4 s each on 4 vCPUs, summing to 36 s.", "Its runs, timed or not, include those on the perfect crystal, and the semilocal search for the defect's structures."]}}